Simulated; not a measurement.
{"conductor": "Cu (fcc)", "boundary": "Σ11 (113)[1-10] symmetric tilt boundary", "disorientation_deg": 50.5, "guest": "Cl", "series": ["The resistance that guests add to the Σ11 (113)[1-10] symmetric tilt boundary of Cu (fcc)", "The resistance that Cl adds to conductors' grain boundaries"], "method": "Landauer transmission at zero bias between two semi-infinite perfect crystals, from plane-wave PAW DFT in our DFT code, in r²SCAN, PBEsol and LAK (the meta-GGA of Lebeda, Aschebrock and Kümmel), all on one structure. The junction's potential comes from a slab of 90 atoms, with about 15 Å or more of each crystal, k-points that span 38 Å or more, a Gaussian smearing of 0.1 eV and no search for lower electronic states. Each crystal's potential comes from a bulk run of its own. The plane waves fade out smoothly around 450 eV in r²SCAN, 390 eV in PBEsol and 570 eV in LAK. The conductance per area, G, is averaged over the electrons' energies at 300 K, with the atoms at rest, and is summed over 342 inequivalent k-points in r²SCAN, which the program refined. With G₁ and G₂ the perfect crystals' ballistic conductances, the specific resistance is 1/G − (1/G₁ + 1/G₂)/2, a formula that takes the arriving electrons' directions to be randomised. 1 fΩ m² is 10⁻¹⁵ Ω m². Those sizes and methods are of the cell with 4.72 guests per nm². The clean boundary has the same cutoffs, in its own repeat.", "structure_found_by": "The clean boundary is flat, ordered and at 0 K. 2,376 trials on interatomic potentials, ranked by the learned potential PET-MAD, proposed its forms. r²SCAN relaxed the best in a periodic bicrystal, whose boundaries are about 12 Å apart, and this is the lowest that ended soundly, or the simplest that ties with it. It was then set between two perfect crystals at r²SCAN's lattice, which were held at the offset of that bicrystal's grains, and r²SCAN relaxed the 18 Å between them again, in a slab with about 7 Å or more of each. At 1.18 guests per nm², a learned potential proposed the guest's sites, r²SCAN relaxed 6 of them, and the lowest sound one was taken. Each denser cell starts from that site in a smaller repeat, with no new search, so it needn't be the lowest form at its coverage, and whether it would form wasn't calculated. Every cell was relaxed as a bicrystal with guests at one of its two boundaries, whose grains could part and slide, and then between perfect crystals as the clean one was. The guests are an ordered array, and not a random one. The dilute guest had no moment over 0.1 μB, so no cell has spin.", "tests": "On 15 ordered grain boundaries in 11 conductors, 25 Å of each crystal in the slab changed the resistance by at most 0.5%. Relaxing a region about 10 Å thicker around each of those boundaries changed its resistance by at most 2%. As a second code, SIESTA with TBtrans repeated 200 of our smaller ordered boundaries in PBEsol, on the same structures and by the same formula. Of those, 95 had a guest, and 183 were drawn at random. It gave no result on 2 more. Our DFT code's whole resistance differed from SIESTA's by a median 1.3%, and by at most 20%. In seven null tests, in which the guest was the host's own atom in a shaken supercell, the resistance came within 1.5% of the clean boundary's, and our margin for a real change is twice that. Without the refined run, what the guests add in the main method moved by a median 0.2% of the clean boundary's resistance, and by at most 3%, in 51 cells of 19 cases. A null test at copper's coherent twin was then 3.6% off, so without that run the margin is 7% at a boundary that reflects under a tenth.", "lab_check": "We found no usable measurement of what a known amount of an impurity adds to a boundary's resistance. On elemental metals' clean boundaries this method missed its lab check, as in earlier studies, since real polycrystals resisted up to several times as much.", "the_dilute_site": {"about": "In r²SCAN, PBEsol and RPBE, on r²SCAN's structures, scaled to each method's lattice, at a fixed length and at 0 K. A negative energy favours the boundary over the guest's lowest site in the bulk. In 20 tests, twice the area moved such an energy by about 0.04 eV on average (3 to 6% of the mean size), and by 0.2 eV at most. The lab check above isn't of these energies.", "sort": "in place of Cu", "distance_from_the_boundary's_plane_A": 1.08, "segregation_energy_eV": {"r²SCAN": -0.51, "PBEsol": -0.46, "RPBE": -0.42}}, "by_coverage": [{"guests_per_nm2": 1.18, "guests'_spacing_along_their_rows_and_between_those_A": [9.8, 8.7], "doubts": ["Some of these results are doubtful; see the notes after them."], "results": {"r²SCAN": {"specific_resistance_fOhm_m2": 0.236, "conductance_per_fOhm_m2": 0.8946, "perfect_crystal's_ballistic_conductance_per_fOhm_m2": 1.13, "percent_of_channels_reflected": 21.1, "program's_estimate_of_the_k_sum's_error_in_the_conductance_percent": 0.6}, "PBEsol": {"specific_resistance_fOhm_m2": 0.235, "conductance_per_fOhm_m2": 0.8974, "perfect_crystal's_ballistic_conductance_per_fOhm_m2": 1.14, "percent_of_channels_reflected": 21.1, "program's_estimate_of_the_k_sum's_error_in_the_conductance_percent": 0.6}, "LAK": {"specific_resistance_fOhm_m2": 0.24, "conductance_per_fOhm_m2": 0.8893, "perfect_crystal's_ballistic_conductance_per_fOhm_m2": 1.13, "percent_of_channels_reflected": 21.4, "program's_estimate_of_the_k_sum's_error_in_the_conductance_percent": 0.7}}, "clean_boundary's_specific_resistance_fOhm_m2": {"r²SCAN": 0.065, "PBEsol": 0.0651, "LAK": 0.067}, "added_resistance_fOhm_m2": {"r²SCAN": 0.171, "PBEsol": 0.17, "LAK": 0.173}, "added_as_percent_of_the_clean": {"r²SCAN": 263, "PBEsol": 260, "LAK": 259}, "agreement": "All 3 methods with a value have it raise the resistance, by 259% to 263%.", "in_r²SCAN": {"guest's_neighbours_within_1.25_times_its_shortest_bonds_A": {"Cu": [2.34, 2.47, 2.49, 2.49, 2.63, 2.63, 2.73, 2.73, 2.8, 2.84, 2.84]}, "widening_over_the_clean_boundary_A": 0.06, "grains'_slide_from_the_start_A": 0.01, "largest_change_in_a_distance_under_3.5_A_from_the_start_A": 0.02, "guest's_Bader_charge_e": -0.61}, "notes_on_the_results": {"doubts": ["In r²SCAN and PBEsol and LAK this cell or the clean one lacks the second, refined self-consistent run, so their difference is less sure."]}}, {"guests_per_nm2": 3.14, "guests'_spacing_along_their_rows_and_between_those_A": [5.7, 5.6], "doubts": ["Some of these results are doubtful; see the notes after them."], "results": {"r²SCAN": {"specific_resistance_fOhm_m2": 0.515, "conductance_per_fOhm_m2": 0.7153, "perfect_crystal's_ballistic_conductance_per_fOhm_m2": 1.13, "percent_of_channels_reflected": 36.9, "program's_estimate_of_the_k_sum's_error_in_the_conductance_percent": 0.4}, "PBEsol": {"specific_resistance_fOhm_m2": 0.5, "conductance_per_fOhm_m2": 0.7245, "perfect_crystal's_ballistic_conductance_per_fOhm_m2": 1.14, "percent_of_channels_reflected": 36.2, "program's_estimate_of_the_k_sum's_error_in_the_conductance_percent": 0.4}, "LAK": {"specific_resistance_fOhm_m2": 0.528, "conductance_per_fOhm_m2": 0.7079, "perfect_crystal's_ballistic_conductance_per_fOhm_m2": 1.13, "percent_of_channels_reflected": 37.4, "program's_estimate_of_the_k_sum's_error_in_the_conductance_percent": 0.4}}, "clean_boundary's_specific_resistance_fOhm_m2": {"r²SCAN": 0.065, "PBEsol": 0.0651, "LAK": 0.067}, "added_resistance_fOhm_m2": {"r²SCAN": 0.45, "PBEsol": 0.435, "LAK": 0.461}, "added_as_percent_of_the_clean": {"r²SCAN": 692, "PBEsol": 668, "LAK": 687}, "agreement": "All 3 methods with a value have it raise the resistance, by 668% to 692%.", "in_r²SCAN": {"guest's_neighbours_within_1.25_times_its_shortest_bonds_A": {"Cu": [2.36, 2.49, 2.52, 2.52, 2.59, 2.6, 2.76, 2.76, 2.77, 2.77, 2.77]}, "widening_over_the_clean_boundary_A": 0.14, "grains'_slide_from_the_start_A": 0.02, "largest_change_in_a_distance_under_3.5_A_from_the_start_A": 0.19, "guest's_Bader_charge_e": -0.61}, "notes_on_the_results": {"doubts": ["In r²SCAN and PBEsol and LAK this cell or the clean one lacks the second, refined self-consistent run, so their difference is less sure."]}}, {"guests_per_nm2": 4.72, "guests'_spacing_along_their_rows_and_between_those_A": [4.4, 4.8], "doubts": ["Some of these results are doubtful; see the notes after them."], "results": {"r²SCAN": {"specific_resistance_fOhm_m2": 0.875, "conductance_per_fOhm_m2": 0.5694, "perfect_crystal's_ballistic_conductance_per_fOhm_m2": 1.14, "percent_of_channels_reflected": 49.8, "program's_estimate_of_the_k_sum's_error_in_the_conductance_percent": 0.6}, "PBEsol": {"specific_resistance_fOhm_m2": 0.836, "conductance_per_fOhm_m2": 0.5829, "perfect_crystal's_ballistic_conductance_per_fOhm_m2": 1.14, "percent_of_channels_reflected": 48.7, "program's_estimate_of_the_k_sum's_error_in_the_conductance_percent": 0.6}, "LAK": {"specific_resistance_fOhm_m2": 0.902, "conductance_per_fOhm_m2": 0.56, "perfect_crystal's_ballistic_conductance_per_fOhm_m2": 1.13, "percent_of_channels_reflected": 50.5, "program's_estimate_of_the_k_sum's_error_in_the_conductance_percent": 0.6}}, "clean_boundary's_specific_resistance_fOhm_m2": {"r²SCAN": 0.065, "PBEsol": 0.0651, "LAK": 0.067}, "added_resistance_fOhm_m2": {"r²SCAN": 0.81, "PBEsol": 0.771, "LAK": 0.835}, "added_as_percent_of_the_clean": {"r²SCAN": 1246, "PBEsol": 1184, "LAK": 1246}, "agreement": "All 3 methods with a value have it raise the resistance, by 1184% to 1246%.", "in_r²SCAN": {"guest's_neighbours_within_1.25_times_its_shortest_bonds_A": {"Cu": [2.35, 2.41, 2.42, 2.44, 2.53, 2.62, 2.88, 2.89, 2.89, 2.91]}, "widening_over_the_clean_boundary_A": 0.26, "grains'_slide_from_the_start_A": 0.07, "largest_change_in_a_distance_under_3.5_A_from_the_start_A": 0.38, "guest's_Bader_charge_e": -0.61}, "notes_on_the_results": {"doubts": ["In r²SCAN and PBEsol and LAK this cell or the clean one lacks the second, refined self-consistent run, so their difference is less sure."]}}], "the_boundary": {"about": "In r²SCAN, for the clean boundary in the periodic bicrystal. A bond joins atoms within 3.05 Å. An atom is disturbed if its neighbours lie, as a root mean square, over a tenth of the shortest bond from their places in either grain.", "lattice_constants_A": [3.576, 3.576, 3.576], "energy_J_m2": 0.348, "excess_volume_A3_per_A2": 0.14, "repeat's_area_A2": 10.6, "the_boundary's_plane_is": "a mirror", "disturbed_atoms_per_nm2": 28.3, "net_bonds_missing_per_nm2": 9.4, "shortest_distances_A": {"bicrystal": {"Cu–Cu": 2.39}, "bulk": {"Cu–Cu": 2.53}}}, "structure_at_4.72_guests_per_nm2": {"guest's_place_among_the_atoms_between_counted_from_0": 15, "repeat_in_the_plane_A": [[5.0567, 0.0, 0.0], [-1.2642, 4.1928, 0.0]], "lower_crystal": {"fills_the_heights_below_A": 2.749, "vectors_A": [[-2.5284, 0.0, 0.0], [1.2642, -4.1928, 0.0], [1.2642, -1.9058, 1.0781]], "atoms_A": [["Cu", 4.433, 3.243, 6.522]]}, "atoms_between_A": [["Cu", 3.17, 0.575, 3.283], ["Cu", 0.641, 0.575, 3.279], ["Cu", 3.167, 2.863, 4.361], ["Cu", 0.643, 2.863, 4.36], ["Cu", 4.434, 0.958, 5.437], ["Cu", 1.905, 0.959, 5.436], ["Cu", -0.625, 3.235, 6.49], ["Cu", 1.906, 3.243, 6.52], ["Cu", 0.639, 1.317, 7.603], ["Cu", 3.173, 1.326, 7.612], ["Cu", 0.619, 3.586, 8.636], ["Cu", 3.193, 3.59, 8.659], ["Cu", 1.862, 1.716, 9.743], ["Cu", 4.493, 1.737, 9.813], ["Cu", -0.606, 3.927, 10.911], ["Cl", 3.141, 0.199, 11.105], ["Cu", 0.661, 2.043, 12.241], ["Cu", 3.272, 2.178, 12.373], ["Cu", -0.547, 4.0, 13.446], ["Cu", 1.968, 3.978, 13.504], ["Cu", 1.961, 1.712, 14.482], ["Cu", 4.518, 1.729, 14.501], ["Cu", 3.239, 3.632, 15.6], ["Cu", 0.711, 3.635, 15.616], ["Cu", 3.242, 1.353, 16.664], ["Cu", 0.709, 1.349, 16.672], ["Cu", -0.555, 3.251, 17.75], ["Cu", 1.979, 3.249, 17.755], ["Cu", 1.978, 0.964, 18.826], ["Cu", 4.503, 0.962, 18.832], ["Cu", 0.711, 2.869, 19.899], ["Cu", 3.242, 2.869, 19.905], ["Cu", 0.714, 0.583, 20.983], ["Cu", 3.24, 0.581, 20.984]], "upper_crystal": {"fills_the_heights_above_A": 21.516, "vectors_A": [[2.5284, 0.0, 0.0], [-1.2642, 4.1928, 0.0], [-1.2642, 1.9058, 1.0781]], "atoms_A": [["Cu", 1.978, 3.25, 17.743]]}}, "run_times": ["r²SCAN relaxation between two leads, in our DFT code (29 atoms): 22 s on 16 vCPUs (AMD EPYC).", "r²SCAN relaxation of a bicrystal and its third vector, in our DFT code, 2 runs (176 atoms): 11 to 13 s each on one H200.", "r²SCAN relaxation between two leads, in our DFT code, 3 runs (58 to 232 atoms): 9 to 22 s each on one H200.", "r²SCAN transmission in our DFT code (360 atoms): 311 s on one H100.", "PBEsol transmission in our DFT code (360 atoms): 293 s on one H100.", "LAK transmission in our DFT code (360 atoms): 371 s on one H100.", "r²SCAN transmission in our DFT code (45 atoms): 321 s on 16 vCPUs (AMD EPYC).", "PBEsol transmission in our DFT code (45 atoms): 348 s on 16 vCPUs (AMD EPYC).", "LAK transmission in our DFT code (45 atoms): 633 s on 16 vCPUs (AMD EPYC).", "r²SCAN relaxation of a bicrystal and its third vector, in our DFT code, 4 runs (44 to 66 atoms): 45 to 120 s each on 16 vCPUs (AMD EPYC).", "r²SCAN transmission in our DFT code, 2 runs (90 to 135 atoms): 1,173 to 3,498 s each on 32 vCPUs (Intel Xeon).", "PBEsol transmission in our DFT code, 2 runs (90 to 135 atoms): 634 to 1,162 s each on 32 vCPUs (AMD EPYC, Intel Xeon).", "LAK transmission in our DFT code, 2 runs (90 to 135 atoms): 970 to 1,051 s each on 32 vCPUs (AMD EPYC, Intel Xeon)."]}